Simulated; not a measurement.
{"formula": "C15H14CoN2O4", "space_group": "P-1", "property": "band gap and magnetic moments under pressure", "method": {"name": "r²SCAN+rVV10, from cells of slightly less and more volume with the shape and atoms relaxed, at 0 K", "program": "dft", "known_error": "In our tests of r²SCAN on nine mostly stiff crystals without moments, the gap's dE/d ln V was on average 1.0 eV from the measured one and its dE/dP 7 meV per GPa, though a soft crystal's error per GPa can be many times that, and those tests say nothing of a magnet's slopes."}, "notes": ["Its molecules, chains or layers are only weakly bound to one another, so the modulus, and any slope per GPa, is rough.", "The remaining notes are on the crystal's structure and ground state.", "Without a U, the gap in r²SCAN+rVV10 of a compound with moments on an open d shell can be several times too narrow.", "r²SCAN+rVV10 can choose the wrong magnetic order, or give one to a crystal that really has none."], "values": {"gap_slope_with_pressure_meV_per_GPa": 67.5, "gap_slope_with_log_volume_eV": -1.02, "least_direct_gap_slope_with_log_volume_eV": -1.01, "log_moment_slope_with_log_volume": 0.02, "hydrostatic_bulk_modulus_GPa": 15.0}, "structure": {"cell": {"a": 8.603, "b": 8.708, "c": 9.663, "alpha": 95.5, "beta": 103.76, "gamma": 102.51}, "sites": [["N", "2i", 0.1788, 0.1568, 0.3337], ["N", "2i", 0.1965, 0.8342, 0.0329], ["H", "2i", 0.0096, 0.3195, 0.6844], ["H", "2i", 0.051, 0.9508, 0.3826], ["H", "2i", 0.0655, 0.6234, 0.0759], ["H", "2i", 0.1486, 0.504, 0.5356], ["H", "2i", 0.1712, 0.2603, 0.6299], ["H", "2i", 0.2298, 0.4588, 0.925], ["H", "2i", 0.2645, 0.9418, 0.5983], ["H", "2i", 0.2651, 0.6155, 0.2965], ["H", "2i", 0.3257, 0.5595, 0.682], ["H", "2i", 0.3281, 0.3601, 0.2996], ["H", "2i", 0.3619, 0.3548, 0.8666], ["H", "2i", 0.3514, 0.0395, 0.0084], ["H", "2i", 0.4318, 0.9466, 0.7722], ["H", "2i", 0.442, 0.6262, 0.4861], ["Co", "2i", 0.014, 0.8409, 0.8458], ["C", "2i", 0.1192, 0.636, 0.7193], ["C", "2i", 0.1432, 0.3508, 0.6991], ["C", "2i", 0.1598, 0.2089, 0.9205], ["C", "2i", 0.1658, 0.0419, 0.4161], ["C", "2i", 0.178, 0.7178, 0.1134], ["C", "2i", 0.1915, 0.5129, 0.6533], ["C", "2i", 0.2313, 0.3519, 0.8566], ["C", "2i", 0.288, 0.0379, 0.537], ["C", "2i", 0.2937, 0.7142, 0.2392], ["C", "2i", 0.32, 0.2714, 0.3708], ["C", "2i", 0.337, 0.9491, 0.0768], ["C", "2i", 0.4335, 0.1595, 0.5793], ["C", "2i", 0.4385, 0.8365, 0.2875], ["C", "2i", 0.4481, 0.2771, 0.4907], ["C", "2i", 0.4589, 0.9555, 0.201], ["O", "2i", -0.0107, 0.5936, 0.76], ["O", "2i", 0.1058, 0.0759, 0.8402], ["O", "2i", 0.1613, 0.2326, 0.052], ["O", "2i", 0.1893, 0.7824, 0.7339]], "relaxed_in": "r²SCAN+rVV10", "starting_structure": "a measured one from the Crystallography Open Database"}, "ground_state": {"method": "r²SCAN+rVV10", "program": "dft", "energy_above_hull_meV_per_atom": 168, "band_gap_eV": 1.4, "magnetic_order": "antiferromagnetic"}, "notes_on_the_results": {"notes": ["With 2% less and more volume (steps of 0.02 in ln V), and the shape and atoms relaxed, in the same magnetic order, the pressure changes by +0.33 and −0.27 GPa, which is a bulk modulus of 15.0 GPa. Each 1% of volume changes a by 0.64%, b by 0.07% and c by 0.40%, and the angles too.", "The r²SCAN+rVV10 gap changes by +20 meV when squeezed and by −20 meV when stretched, so dE/d ln V is −1.02 eV and dE/dP is 67.5 meV per GPa.", "The gap stays direct, so the least direct gap has nearly the same slope.", "The integral of the spin density's size, which is 0.09 μB per atom, changes by −0.05% when squeezed and by +0.04% when stretched, so d ln m/d ln V is 0.02."]}, "run_times": {"this_property": ["r²SCAN+rVV10 relaxation in a fixed cell, 11 runs (144 atoms, 36 k-points, spin-polarised): from 2.7 min (5 steps) to 8.2 min (9 steps) on 16 vCPUs (AMD EPYC), summing to 57 min.", "r²SCAN+rVV10 single point with band energies, 3 runs (144 atoms, 36 k-points, spin-polarised): from 2.0 min (bands at 21 k-points) to 3.6 min (bands at 41 k-points) on 16 vCPUs (AMD EPYC), summing to 7.9 min.", "Together these used 17 vCPU-hours."]}}